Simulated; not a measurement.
{"formula": "KCd2Zn2P3", "space_group": "R-3m", "property": "orbital make-up of the electronic states", "method": {"name": "r²SCAN, with Löwdin's projections of the states", "program": "our DFT code", "known_error": "In our tests on 61 crystals, our DFT code and VASP agreed within 0.05 eV on a centre and 1 point on a share nine times in ten, but another choice of orbitals often changes a share by 10 to 60% of itself, and typically moves a centre by 0.1 eV, or by 0.3 for an early metal's d and 0.7 for a metal's p."}, "notes": ["Our DFT code projects the states on free atoms' orbitals, made orthogonal by Löwdin's method, and our own script averages over energy, so counts and shares are approximate.", "A shell's centre is the mean energy of the middle 80% of its filled states, over all its element's atoms, and its marks are the means around their 10% and 90% points. Its count includes its share of the bonds, so a formally empty shell has one too.", "In our tests against measurement (in arXiv:1505.05245 and arXiv:2007.11150), r²SCAN put the d states of Zn and Cd 1.6 to 3.2 eV too high.", "Energies are from the Fermi level, and states are counted down to −17 eV. A shell may have gaps between its marks, so its centre is a mean and needn't be a level. Weight in a distant band can pull a mark far out, and the centre too.", "Densities of states are of both spins, and are converged to about 5%, except beside narrow peaks and in dips. Those at the Fermi level are averaged over about 0.1 eV, so beside a steep edge they take in its tail.", "The empty d shell of K isn't projected on, though those of Ca, Sr and Ba are. So the other atoms' figures take in part of that weight, and can read up to about a fifth higher than they would beside one of those three.", "The rest of the states lies in shells that aren't named, such as most elements' outer s, or in no orbital, as between the atoms. Most metals' empty p shells aren't projected on, so their neighbours' counts and shares take in part of that weight."], "caution": "The crystal's structure or ground state is in some doubt; see the notes after the results.", "structure": {"cell": {"a": 4.295, "c": 33.701}, "sites": [["K", "3a", 0, 0, 0], ["Cd", "6c", 0, 0, 0.4144], ["Zn", "6c", 0, 0, 0.1963], ["P", "3b", 0, 0, 0.5], ["P", "6c", 0, 0, 0.2666]], "relaxed_in": "r²SCAN", "starting_structure": "a calculated one from the Open Quantum Materials Database"}, "values": {"filled_shells": {"K 3p": {"electrons_per_atom": 6.0, "centre_eV": -14.5, "lower_mark_eV": -14.6, "upper_mark_eV": -14.5}, "Cd 4d": {"electrons_per_atom": 10.0, "centre_eV": -8.83, "lower_mark_eV": -9.3, "upper_mark_eV": -8.1}, "Zn 3d": {"electrons_per_atom": 10.0, "centre_eV": -7.63, "lower_mark_eV": -7.9, "upper_mark_eV": -7.4}, "P 3p": {"electrons_per_atom": 4.7, "centre_eV": -2.71, "lower_mark_eV": -6.0, "upper_mark_eV": -0.9}}, "states_at_the_fermi_level_per_eV_per_atom": 0.015, "mean_states_per_eV_per_atom_in_ranges_from_the_fermi_level": {"−1.5 to 0 eV": 0.34, "−0.3 to 0 eV": 0.057, "0 to 0.3 eV": 0.008, "0 to 1.5 eV": 0.11}, "shares_at_the_fermi_level_percent": {"P 3p": 84, "Cd 4d": 5, "Zn 3d": 1, "the rest": 10}, "states_at_the_fermi_level_per_eV_per_atom_of_its_element": {"Cd 4d": 0.003, "Zn 3d": 0.001, "P 3p": 0.033}}, "ground_state": {"method": "r²SCAN", "program": "our DFT code", "energy_above_hull_meV_per_atom": 67, "magnetic_order": "none"}, "notes_on_the_results": {"notes": ["Within 1.5 eV of the Fermi level the density of states, per eV and atom and averaged over about 0.1 eV, is highest (0.58) at −1.25 eV. Within 1.5 eV of the Fermi level it is lowest (0.007) at +0.10 eV.", "The remaining notes are on the crystal's structure and ground state.", "The crystal lies 67 meV per atom above another structure of this formula, one from our own calculations in space group R-3m too but with its atoms arranged differently.", "The ground state's bands, in r²SCAN, touch or overlap only slightly, and that functional can close a real gap."]}, "run_times": {"this_property": ["Our DFT code, r²SCAN single point with density of states (8 atoms, 10×10×10 k-mesh, 18×18×18 k-mesh for the density of states): 51 s on 16 vCPUs (Intel Xeon)."]}}